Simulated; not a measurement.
{"formula": "ZrTiN2", "space_group": "P4/mmm", "property": "core-level shift in X-ray photoemission", "of": {"line": "N 1s", "reference": "TiN, in space group 225"}, "method": {"name": "r²SCAN without spin–orbit coupling, with a core electron lifted to the Fermi level on one atom in a supercell of 32 atoms, and the valence electrons relaxed (ΔSCF). Our own script subtracts the reference crystal's result", "program": "VASP 6.6.1", "known_error": "In our tests on 43 lines of metals it missed the measured shifts by 0.3 eV on average, and Pd's and Pt's in intermetallics were about 0.6 too high."}, "notes": ["The sites of N are numbered as the structure lists them, and a value without a site is the mean over its atoms.", "A positive shift is a higher binding energy than the reference's. The initial-state part is from the level's depth in the ground state, and the screening part is positive where the hole is screened less well than in the reference. Satellites, vibrations and surfaces are left out.", "The level's depth is from the crystal's own cell, and the screening part from two runs of the supercell with the same settings, with the hole and without. There the hole's atom is a species of its own, and the others may have softer PAW files.", "The reference was calculated at its measured structure."], "caution": "The crystal's structure or ground state is in some doubt; see the notes after the results.", "structure": {"cell": {"a": 3.141, "c": 4.427}, "sites": [["Zr", "1a", 0, 0, 0], ["Ti", "1d", 0.5, 0.5, 0.5], ["N", "1b", 0, 0, 0.5], ["N", "1c", 0.5, 0.5, 0]], "relaxed_in": "r²SCAN", "starting_structure": "an ordered model of a disordered alloy, made by putting other elements into a structure from the Materials Project or the Crystallography Open Database and relaxing it with the learned potential PET-OMat"}, "values": {"binding_energy_from_the_fermi_level_eV": 397.13, "binding_energy_shift_eV": -0.04, "initial_state_part_eV": -0.03, "screening_part_eV": -0.01, "binding_energy_from_the_fermi_level_by_site_eV": {"N1": 397.11, "N2": 397.16}, "binding_energy_shift_by_site_eV": {"N1": -0.06, "N2": -0.01}, "initial_state_part_by_site_eV": {"N1": 0.01, "N2": -0.07}, "screening_part_by_site_eV": {"N1": -0.08, "N2": 0.06}, "counted_from": "the Fermi level", "reference_counted_from": "the Fermi level"}, "ground_state": {"method": "r²SCAN", "program": "our DFT code", "energy_above_hull_meV_per_atom": 87, "magnetic_order": "none"}, "notes_on_the_results": {"notes": ["The remaining notes are on the crystal's structure and ground state.", "Another structure of this formula, one from the Materials Project in space group R-3m, lies 27 meV per atom below the crystal."]}, "run_times": {"this_property": ["VASP, r²SCAN ground state with its core levels, 2 runs: 46 s (2 atoms, 22×22×22 k-mesh) and 59 s (4 atoms, 4,840 k-points) on 16 vCPUs (AMD EPYC).", "VASP, r²SCAN ΔSCF core-level binding energy from a ground state and a core-hole run, 3 runs (4×4×4 k-mesh): from 3.3 min (32 atoms) to 6.1 min (54 atoms) on 16 vCPUs (AMD EPYC), summing to 13 min.", "Together these used 4.0 vCPU-hours.", "Its runs, timed or not, include those on its reference."]}}